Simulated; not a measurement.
{"formula": "CdCr2Se4", "space_group": "Fd-3m", "property": "sound speeds, the Debye temperature, and rough estimates of the thermal conductivity", "method": {"name": "Christoffel's equation for sound, starting from the crystal as relaxed in PBE+D3", "program": "dft", "run_in": "PBE+D3", "by_quantity": ["Debye temperature, longitudinal speed of sound, transverse speed of sound: PBE+D3, from the elastic constants"], "in_general": "The elastic constants, from strained cells in the ground state's own method, give the speeds and the Debye temperature. Cahill's model gives the conductivity of a glass, and Slack's formula a rough one for the crystal, with no scattering calculated and the anharmonicity guessed from Poisson's ratio. In our test on 51 measured crystals, with r²SCAN's elastic constants, Slack's was typically off by a factor of 2.6, either way. The ground state's own program gives the stresses. Our own scripts fit the elastic constants to them, and apply the published formulas."}, "caution": "Some of these results are doubtful; see the notes after them.", "values": {"longitudinal_sound_speed_of_a_polycrystal_in_km/s": 4.3, "shear_sound_speed_of_a_polycrystal_in_km/s": 2.04, "Debye_mean_of_the_sound_speeds_in_km/s": 2.28, "highest_sound_speed_in_any_direction_in_km/s": 4.54, "lowest_sound_speed_in_any_direction_in_km/s": 1.61, "acoustic_impedance_of_a_polycrystal_in_MRayl": 24.8, "Debye_temperature_from_the_elastic_constants_in_K": 242, "least_lattice_thermal_conductivity_at_300_K_by_Cahill's_model_in_W/(m_K)": 0.56, "lattice_thermal_conductivity_at_300_K_by_Slack's_formula_in_W/(m_K)": 1.1}, "structure": {"origin_choice": 2, "cell": {"a": 10.699}, "sites": [["Cd", "8a", 0.125, 0.125, 0.125], ["Cr", "16d", 0.5, 0.5, 0.5], ["Se", "32e", 0.265, 0.265, 0.265]], "relaxed_in": "PBE+D3", "starting_structure": "a measured one from the Crystallography Open Database"}, "notes_on_the_results": {"notes": ["Sound, from the elastic constants by the DFT code's PBE+D3: in a polycrystal 4.30 km/s lengthwise and 2.04 in shear, from a bulk modulus of 74.9 GPa, a shear modulus of 24.0 GPa and a density of 5.77 g/cm³. Its acoustic impedance is 24.8 MRayl.", "The three waves' speeds in km/s are 4.05, 2.40 and 2.40 along a. Over all directions they range from 1.61 to 4.54.", "Debye temperature: 242 K, from a mean speed of 2.28 km/s, which is over the single crystal's directions and weights the slowest waves most.", "Cahill's model gives 0.56 W/(m K) at 300 K for the conductivity that its lattice would have as a glass, which is roughly the least that it could have.", "Slack's formula gives 1.1 W/(m K) at 300 K, for 14 atoms in the primitive cell and a Grüneisen parameter of 2.17, which is only guessed from Poisson's ratio, 0.35. No scattering of phonons was calculated."], "on_the_method": {"caveats": ["D3's coefficients change steeply with this crystal's size, which may have given it a false cell, energy, modulus or magnetic order."]}}, "run_times": {"this_calculation": ["PBE+D3 relaxation in a fixed cell for the elastic constants, 3 runs (14 atoms, 9×9×9 k-mesh, spin-polarised): from 11 s (1 step) to 4.0 min (4 steps) on 16 vCPUs, summing to 5.9 min."]}}